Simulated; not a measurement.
{"formula": "TmP", "space_group": "Fm-3m", "property": "band gap", "method": {"name": "HSE06, without phonons or spin–orbit coupling", "program": "our DFT code", "known_error": "In our tests HSE06 closed several narrow gaps, of up to 0.3 eV, and an optical one of 0.75 eV. A zero can also be false where the real crystal has a lower symmetry."}, "notes": ["The remaining notes are on the crystal's structure and ground state.", "Tm is calculated as trivalent, with its 4f electrons held in the core, so their moment and levels are left out. Its PAW file is pslibrary's, regenerated with an added f projector that was set by agreement with VASP."], "structure": {"cell": {"a": 5.576}, "sites": [["Tm", "4a", 0, 0, 0], ["P", "4b", 0.5, 0.5, 0.5]], "relaxed_in": "r²SCAN", "starting_structure": "a calculated one from the Materials Project"}, "values": {"band_gap_eV": 0.0}, "ground_state": {"method": "r²SCAN", "program": "our DFT code", "energy_above_hull_meV_per_atom": 0, "band_gap_eV": 0.0, "magnetic_order_without_4f_moments": "none"}, "run_times": {"this_property": ["Our DFT code, HSE06 single point with band energies (2 atoms, 7×7×7 k-mesh, bands at 1 k-point): 9 s on 16 vCPUs (AMD EPYC)."]}}